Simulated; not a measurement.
{"formula": "ZrSnO4", "space_group": "C2/c", "property": "Seebeck coefficient against doping and temperature", "of": {"carriers": "holes"}, "method": {"name": "Boltzmann equation at a constant relaxation time, on r²SCAN's bands with spin–orbit coupling", "program": "The DFT code and BoltzTraP2 26.3.1", "known_error": "In our only tests with gaps over 1 eV in r²SCAN, on three oxides and TiCoSb, whose gaps reach 2.2 eV, it fell short of all 14 measured coefficients, typically by a third."}, "notes": ["BoltzTraP2 interpolated the bands from 336 k-points that symmetry leaves distinct, and misses further points near the edges by about 1 meV.", "Each mass is that of one parabolic band with as many holes and the same conductivity or Seebeck coefficient.", "The values without an axis are for grains of all orientations side by side. In so low a symmetry the axes are the conductivity's principal ones, which are found anew at each doping and temperature.", "While one sign of carrier conducts, the coefficient depends on how the relaxation time changes with energy, and not on its length. The second set of values has scattering in proportion to the density of states, which in doped crystals missed measurements by more, nearly always falling short, and sometimes had the wrong sign.", "Doping only moves the Fermi level in the static crystal's bands, which is crude at 10²¹ per cm³. Phonon drag and polarons are left out, and whether the crystal can be so doped or so heated isn't calculated.", "The remaining notes are on the crystal's structure and ground state.", "The gap in r²SCAN is typically 20 to 30% too narrow, by our tests."], "caution": "Some of these results are doubtful; see the notes after them.", "values": {"net_doping_per_cm3": [1e+18, 1e+19, 1e+20, 1e+21], "seebeck_coefficient_microvolt_per_K": {"300 K": [660, 462, 269, 121], "600 K": [800, 602, 406, 229], "900 K": [873, 675, 478, 287]}, "seebeck_coefficient_with_scattering_by_density_of_states_microvolt_per_K": {"300 K": [600, 402, 208, 35], "600 K": [698, 500, 303, 121], "900 K": [775, 577, 380, 193]}, "seebeck_coefficient_by_axis_microvolt_per_K": {"best conducting": {"300 K": [656, 459, 264, 108], "600 K": [781, 583, 387, 209], "900 K": [856, 658, 461, 271]}, "second": {"300 K": [661, 463, 270, 136], "600 K": [821, 623, 427, 251], "900 K": [885, 687, 489, 296]}, "third": {"300 K": [669, 471, 280, 130], "600 K": [809, 611, 415, 234], "900 K": [886, 688, 491, 300]}}, "conductivity_over_relaxation_time_1e18_per_ohm_m_s": {"300 K": [0.0093, 0.093, 0.9, 7.4], "600 K": [0.0067, 0.067, 0.66, 6.0], "900 K": [0.0054, 0.054, 0.54, 5.1]}, "conductivity_over_relaxation_time_by_axis_1e18_per_ohm_m_s": {"best conducting": {"300 K": [0.014, 0.14, 1.4, 11], "600 K": [0.0093, 0.093, 0.92, 8.1], "900 K": [0.0069, 0.069, 0.68, 6.4]}, "second": {"300 K": [0.0088, 0.088, 0.86, 7.0], "600 K": [0.007, 0.07, 0.7, 6.6], "900 K": [0.0061, 0.061, 0.61, 6.0]}, "third": {"300 K": [0.0048, 0.048, 0.47, 4.2], "600 K": [0.0038, 0.038, 0.38, 3.5], "900 K": [0.0032, 0.032, 0.32, 3.1]}}, "fermi_level_below_the_valence_band_top_eV": {"300 K": [-0.14, -0.08, -0.01, 0.08], "600 K": [-0.34, -0.22, -0.1, 0.03], "900 K": [-0.58, -0.41, -0.23, -0.04]}, "conductivity_mass_in_electron_masses": {"300 K": [3.0, 3.0, 3.1, 3.8], "600 K": [4.2, 4.2, 4.3, 4.7], "900 K": [5.2, 5.2, 5.2, 5.5]}, "seebeck_mass_in_electron_masses": {"300 K": [3.6, 3.6, 3.7, 4.6], "600 K": [5.4, 5.4, 5.5, 6.2], "900 K": [6.3, 6.3, 6.3, 6.6]}, "highest_power_factor_over_relaxation_time_1e10_W_per_m_K2_s": {"300 K": 11, "600 K": 32, "900 K": 42}, "doping_at_that_power_factor_per_cm3": {"300 K": 1e+21, "600 K": 1e+21, "900 K": 1e+21}, "seebeck_coefficient_at_that_power_factor_microvolt_per_K": {"300 K": 121, "600 K": 229, "900 K": 287}, "gap_of_these_bands_eV": 4.04}, "structure": {"cell": {"a": 6.844, "b": 10.61, "c": 5.061, "beta": 131.5}, "sites": [["Zr", "4e", 0, 0.1366, 0.25], ["Sn", "4e", 0, 0.5978, 0.25], ["O", "8f", 0.1783, 0.2851, 0.6601], ["O", "8f", 0.2432, 0.031, 0.7441]], "relaxed_in": "r²SCAN", "starting_structure": "a calculated one from the Alexandria database"}, "ground_state": {"method": "r²SCAN", "program": "dft", "energy_above_hull_meV_per_atom": 67, "magnetic_order": "none"}, "notes_on_the_results": {"notes": ["The bands have a gap of 4.04 eV, against a gap of 4.04 eV without spin–orbit coupling.", "Within 0.3 eV of their top, the valence bands have maxima at the zone-boundary point k = (0, 1, 0) (one valley), at a point near k = (0.52, 0, −0.52) (2 valleys, 0.11 eV lower), at Γ (one valley, 0.17 eV lower), at a point near k = (0.33, 1, −0.01) (2 valleys, 0.22 eV lower) and further off at other points. Here k is in the reciprocal axes of the conventional cell. Valleys with a barrier of under 15 meV between them count as one.", "The highest power factor is sought among the dopings of 10¹⁷ to 10²¹ per cm³ that give the coefficient the carriers' own sign, and leave the Fermi level within 0.5 eV of the gap. At 300, 600 and 900 K it is still rising at one of those limits.", "The remaining notes are on the crystal's structure and ground state.", "Another structure of this formula, one from Alexandria in space group Cmmm, lies 26 meV per atom below the crystal."]}, "run_times": {"this_property": ["r²SCAN+SOC single point with band energies, 3 runs (12 atoms, 75 k-points): from 11 s (bands at 26 k-points) to 38 s (bands at 250 k-points) on 16 vCPUs (Intel Xeon), summing to 69 s.", "BoltzTraP2, band interpolation and Boltzmann transport (12 atoms, 13 bands, 336 irreducible k-points): 10 s on 4 vCPUs (AMD EPYC).", "BoltzTraP2, band interpolation and search for valleys (12 atoms, 13 bands, 336 irreducible k-points): 5 s on 4 vCPUs (AMD EPYC).", "Together these used 19 vCPU-minutes."]}}